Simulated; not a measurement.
{"material": "amorphous Hf₃₇Ti₂₉Si₁₇Y₁₇ oxide", "family": "amorphous high-κ oxides", "design": {"base": "Hf", "second": "Si", "second_percent": 17, "third": "Y", "third_percent": 17, "fourth": "Ti", "fourth_percent": 29, "nitrogen": 0}, "nominal_atomic_percent": {"Hf": 12.69, "O": 65.69, "Si": 5.83, "Ti": 9.95, "Y": 5.83}, "method": "One cell of this glass, which learned potentials quenched from the melt and DFT then relaxed. One cell's values scatter about the glass's. Springs kept the hot anions from pairing. So fast a quench leaves more disorder than a real glass has, and the composition may really crystallise or unmix. VASP then calculated the cells in r²SCAN+rVV10 at one k-point, without spin. A cell counts as relaxed if no force is over 0.15 eV/Å. A learned potential proposes how the ions follow a strain or a field, and directions in which it slides are pinned. That can leave one cell's modulus a fifth too high. The moduli are Voigt's averages, an upper bound. Neighbours are counted within 1.32 times the cation's usual distance to its three nearest anions, and their means are over the cations. The mean bond length averages each kind of bond's median. The formation energy is from the elements' crystals and molecules, whose runs had their own cutoff and k-meshes, with no correction. The electrons' responses are plain r²SCAN's. The spectrum is of independent electrons on a finer mesh, with the empty bands raised by HSE06's shift. Tauc's line is fitted where α is 30,000 to 200,000 per cm, and no gap is given where it ends well below the cells' lowest transitions. The index is at 633 nm, from ε∞ in a finite field, with that spectrum's dispersion.", "check_against_measurements": {"summary": "Against measurements on dense films and bulk glasses of oxides and oxynitrides, this method's mean error, and its root-mean-square error in a change, were: density 1% low and 5% (45 cases); Young's modulus 18% low and 21% (29 cases); index 1% high and 3% (34 cases); dielectric constant κ 3% low and 37% (76 cases); Tauc gap 13% low and 23% (31 cases, and 1 with no value). Over amorphous materials of all sorts, they were 1% high and 2% for 50 bond lengths, and 1% high and 13% for 53 coordination numbers. No formation energy or thermal conductivity was compared.", "properties": {"density": {"bar": "met", "least_change_taken_as_resolved": "12%"}, "Young's modulus": {"bar": "missed, with an error in a change of 21% (23% among films), against a bar of 11% and 64% for predicting no change", "least_change_taken_as_resolved": "26%"}, "refractive index": {"bar": "missed, with an error in a change of 4.1% among films, against a bar of 3.5% and 19% for predicting no change", "least_change_taken_as_resolved": "7%"}, "dielectric constant κ": {"bar": "missed, with an error in a change of 37% (45% among films), against a bar of 15% and 90% for predicting no change", "least_change_taken_as_resolved": "57%"}, "Tauc gap": {"bar": "missed, with an error in a change of 23%, against a bar of 9% and 39% for predicting no change", "least_change_taken_as_resolved": "26%"}, "mean bond length": {"bar": "missed, with an error in a change of 2.7% among films, against a bar of 2% and 22% for predicting no change", "least_change_taken_as_resolved": "4%"}, "mean coordination number": {"bar": "missed, with an error in a change of 13% (15% among films), against a bar of 10% and 69% for predicting no change", "least_change_taken_as_resolved": "17%"}}}, "atoms_in_the_cell": {"Hf": 12, "O": 65, "Si": 6, "Ti": 10, "Y": 6}, "density_g_per_cm3": 6.025, "youngs_modulus_gpa": 129.494, "mean_coordination": 5.971, "mean_bond_length_angstrom": 2.063, "formation_energy_ev_per_atom": -3.51, "bulk_modulus_gpa": 121.905, "shear_modulus_gpa": 48.941, "failures": [], "structure_from_the_learned_potential": {"cubic_cell_side_angstrom": 10.64, "positions_angstrom": {"Hf": [[4.48, 3.629, 4.366], [8.779, 6.557, 4.104], [5.488, 2.213, 0.9], [4.636, 8.169, 8.892], [5.396, 7.014, 4.021], [1.963, 1.919, 9.833], [3.321, 6.602, 6.476], [10.465, 3.823, 0.3], [7.347, 8.085, 6.352], [2.92, 4.27, 1.752], [5.912, 5.515, 0.833], [0.469, 6.734, 1.749]], "O": [[4.494, 4.112, 0.395], [0.118, 5.659, 7.688], [8.782, 2.027, 4.186], [6.823, 3.886, 6.833], [1.343, 4.33, 9.466], [8.435, 0.01, 8.695], [9.393, 2.706, 1.515], [2.133, 2.48, 7.922], [3.912, 1.618, 10.348], [7.884, 6.531, 7.856], [10.508, 0.041, 6.89], [9.153, 4.195, 9.372], [9.252, 7.398, 2.126], [9.396, 4.303, 5.714], [0.589, 9.657, 4.317], [1.69, 2.939, 0.907], [4.33, 2.802, 2.542], [6.689, 4.973, 9.598], [2.353, 0.171, 6.209], [9.389, 7.378, 5.983], [0.688, 2.485, 5.784], [10.304, 6.15, 10.531], [10.55, 1.999, 9.763], [3.191, 10.297, 3.674], [7.972, 8.426, 4.159], [8.057, 10.094, 6.116], [4.69, 8.477, 2.546], [3.237, 8.862, 0.103], [8.753, 1.965, 6.948], [7.062, 6.335, 5.139], [6.718, 1.426, 10.067], [5.055, 6.505, 7.614], [6.407, 8.837, 8.09], [8.838, 4.692, 3.208], [1.745, 8.249, 2.324], [4.686, 0.156, 1.395], [1.313, 7.564, 6.238], [4.371, 5.897, 2.335], [2.543, 4.138, 3.716], [2.644, 6.961, 8.609], [2.241, 6.256, 0.652], [7.618, 9.385, 1.416], [3.22, 7.479, 4.605], [2.519, 4.76, 6.664], [0.002, 7.983, 8.418], [0.64, 4.793, 2.008], [3.632, 8.758, 7.229], [4.846, 7.021, 10.598], [7.618, 6.953, 0.126], [4.897, 10.065, 9.632], [6.818, 6.784, 2.418], [6.804, 3.835, 1.438], [2.394, 0.012, 9.316], [6.574, 3.354, 4.23], [3.876, 2.532, 5.881], [4.615, 5.489, 5.148], [5.732, 0.819, 7.282], [4.432, 3.811, 8.146], [0.336, 6.668, 3.871], [1.022, 1.434, 3.526], [10.082, 10.52, 1.882], [2.161, 0.31, 1.023], [7.202, 1.418, 2.028], [5.737, 10.613, 3.873], [5.549, 8.414, 5.45]], "Si": [[4.567, 10.112, 2.866], [3.233, 3.37, 7.144], [3.573, 10.568, 0.026], [8.921, 0.343, 7.17], [10.557, 7.129, 7.041], [7.796, 7.815, 1.506]], "Ti": [[3.551, 7.54, 1.256], [8.021, 3.169, 5.634], [0.941, 0.754, 5.351], [1.511, 8.074, 4.261], [8.418, 5.897, 9.383], [1.208, 6.1, 9.292], [6.408, 0.137, 8.706], [5.895, 4.854, 7.955], [7.903, 3.085, 2.75], [1.134, 10.557, 2.479]], "Y": [[8.736, 0.831, 0.322], [1.586, 9.447, 7.814], [7.98, 10.485, 3.545], [10.532, 3.412, 7.621], [0.244, 3.529, 3.902], [4.47, 10.422, 5.811]]}}, "structure_relaxed_by_dft": {"cubic_cell_side_angstrom": 10.634, "positions_angstrom": {"Hf": [[4.468, 3.632, 4.373], [8.783, 6.55, 4.107], [5.484, 2.212, 0.896], [4.627, 8.157, 8.903], [5.414, 7.019, 4.015], [1.944, 1.916, 9.829], [3.338, 6.613, 6.466], [10.454, 3.811, 0.317], [7.339, 8.069, 6.357], [2.926, 4.27, 1.753], [5.917, 5.509, 0.826], [0.464, 6.725, 1.745]], "O": [[4.492, 4.116, 0.387], [0.12, 5.667, 7.708], [8.775, 2.037, 4.196], [6.808, 3.917, 6.839], [1.343, 4.302, 9.466], [8.438, 0.012, 8.685], [9.394, 2.688, 1.535], [2.094, 2.465, 7.906], [3.899, 1.627, 10.348], [7.914, 6.569, 7.863], [10.501, 0.074, 6.871], [9.148, 4.186, 9.37], [9.245, 7.394, 2.128], [9.376, 4.324, 5.71], [0.607, 9.651, 4.312], [1.693, 2.943, 0.905], [4.331, 2.814, 2.539], [6.696, 4.974, 9.595], [2.358, 0.184, 6.185], [9.386, 7.38, 5.97], [0.701, 2.505, 5.767], [10.308, 6.143, 10.525], [10.532, 1.987, 9.776], [3.167, 10.287, 3.641], [7.917, 8.404, 4.141], [8.061, 10.074, 6.106], [4.697, 8.477, 2.537], [3.259, 8.851, 0.104], [8.734, 1.977, 6.938], [7.06, 6.324, 5.139], [6.712, 1.417, 10.064], [5.055, 6.481, 7.629], [6.399, 8.826, 8.095], [8.836, 4.698, 3.203], [1.772, 8.216, 2.316], [4.693, 0.167, 1.39], [1.318, 7.538, 6.227], [4.358, 5.907, 2.329], [2.542, 4.143, 3.72], [2.663, 6.951, 8.613], [2.238, 6.234, 0.645], [7.608, 9.389, 1.407], [3.233, 7.485, 4.593], [2.529, 4.764, 6.673], [10.625, 8.027, 8.392], [0.637, 4.786, 2.002], [3.624, 8.741, 7.226], [4.834, 6.993, 10.588], [7.628, 6.961, 0.113], [4.888, 10.071, 9.603], [6.804, 6.777, 2.394], [6.803, 3.83, 1.441], [2.39, 0.01, 9.303], [6.564, 3.35, 4.23], [3.866, 2.52, 5.88], [4.617, 5.489, 5.138], [5.767, 0.825, 7.264], [4.404, 3.752, 8.171], [0.341, 6.661, 3.859], [1.003, 1.439, 3.511], [10.079, 10.5, 1.897], [2.156, 0.305, 1.022], [7.194, 1.418, 2.034], [5.725, 10.606, 3.878], [5.535, 8.395, 5.466]], "Si": [[4.563, 10.108, 2.859], [3.207, 3.352, 7.143], [3.572, 10.562, 0.017], [8.909, 0.354, 7.157], [10.548, 7.13, 7.043], [7.791, 7.814, 1.502]], "Ti": [[3.552, 7.514, 1.268], [7.993, 3.196, 5.63], [0.94, 0.774, 5.336], [1.526, 8.061, 4.256], [8.428, 5.892, 9.376], [1.244, 6.073, 9.309], [6.408, 0.13, 8.699], [5.846, 4.818, 7.989], [7.899, 3.072, 2.747], [1.142, 10.549, 2.486]], "Y": [[8.736, 0.81, 0.323], [1.578, 9.459, 7.781], [7.974, 10.478, 3.545], [10.513, 3.416, 7.612], [0.232, 3.544, 3.892], [4.476, 10.415, 5.813]]}}, "run_times": ["melt and quench on the learned potential PET-MAD-S 1.6 (with VASP's single points, to correct its pressure), 6 runs (99 to 102 atoms): 5,572 to 12,157 s each on 4 vCPUs (AMD EPYC).", "r²SCAN+rVV10 relaxation in VASP, 6 runs (99 to 102 atoms): 360 to 5,003 s each on 16 vCPUs (AMD EPYC).", "r²SCAN response to a field in VASP, 4 runs (102 atoms): 1,474 to 2,103 s each on 16 vCPUs (AMD EPYC).", "r²SCAN+rVV10 force constants in VASP, 4 runs (102 atoms): 378 to 915 s each on 16 vCPUs (AMD EPYC).", "r²SCAN+rVV10 elastic constants in VASP, 6 runs (99 to 102 atoms): 601 to 1,769 s each on 16 vCPUs (AMD EPYC).", "HSE06 levels in VASP, 4 runs (102 atoms): 335 to 439 s each on 16 vCPUs (AMD EPYC).", "r²SCAN optical spectrum in VASP, 4 runs (102 atoms): 791 to 1,376 s each on 16 vCPUs (AMD EPYC)."]}